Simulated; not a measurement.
{"material": "amorphous Al₅₂B₃₅P₁₃ oxide", "family": "silicate glasses and oxynitrides", "design": {"base": "Al", "second": "B", "second_percent": 35, "third": "P", "third_percent": 13, "fourth": null, "fourth_percent": 0, "nitrogen": 0}, "nominal_atomic_percent": {"Al": 19.77, "B": 13.31, "O": 61.98, "P": 4.94}, "method": "The learned potential PET-MAD-S 1.6 cooled 6 melts of about 100 atoms (starting temperature 3500 to 3900 K) at 97 to 110 K/ps, with its pressure corrected to DFT's, to 45% of their starting temperature, and then to 300 K in a few ps. r²SCAN+rVV10 then relaxed each glass's atoms and volume at 0 K. Springs kept the hot anions from pairing. So fast a quench leaves more disorder than a real glass has, and the composition may really crystallise or unmix. VASP then calculated the cells in r²SCAN+rVV10 at one k-point, without spin. A cell counts as relaxed if no force is over 0.15 eV/Å. A learned potential proposes how the ions follow a strain or a field, and directions in which it slides are pinned. That can leave one cell's modulus a fifth too high. The moduli are Voigt's averages, an upper bound. Neighbours are counted within 1.32 times the cation's usual distance to its three nearest anions, and their means are over the cations. The mean bond length averages each kind of bond's median. The formation energy is from the elements' crystals and molecules, whose runs had their own cutoff and k-meshes, with no correction. The electrons' responses are plain r²SCAN's. The spectrum is of independent electrons on a finer mesh, with the empty bands raised by HSE06's shift. Tauc's line is fitted where α is 30,000 to 200,000 per cm, and no gap is given where it ends well below the cells' lowest transitions. The index is at 633 nm, from ε∞ in a finite field, with that spectrum's dispersion.", "check_against_measurements": {"summary": "Against measurements on dense films and bulk glasses of oxides and oxynitrides, this method's mean error, and its root-mean-square error in a change, were: density 1% low and 5% (45 cases); Young's modulus 18% low and 21% (29 cases); index 1% high and 3% (34 cases); dielectric constant κ 3% low and 37% (76 cases); Tauc gap 13% low and 23% (31 cases, and 1 with no value). Over amorphous materials of all sorts, they were 1% high and 2% for 50 bond lengths, and 1% high and 13% for 53 coordination numbers. No formation energy or thermal conductivity was compared.", "properties": {"density": {"bar": "met", "least_change_taken_as_resolved": "12%"}, "Young's modulus": {"bar": "missed, with an error in a change of 21% (23% among films), against a bar of 11% and 64% for predicting no change", "least_change_taken_as_resolved": "26%"}, "refractive index": {"bar": "missed, with an error in a change of 4.1% among films, against a bar of 3.5% and 19% for predicting no change", "least_change_taken_as_resolved": "7%"}, "dielectric constant κ": {"bar": "missed, with an error in a change of 37% (45% among films), against a bar of 15% and 90% for predicting no change", "least_change_taken_as_resolved": "45%"}, "Tauc gap": {"bar": "missed, with an error in a change of 23%, against a bar of 9% and 39% for predicting no change", "least_change_taken_as_resolved": "26%"}, "mean bond length": {"bar": "missed, with an error in a change of 2.7% among films, against a bar of 2% and 22% for predicting no change", "least_change_taken_as_resolved": "4%"}, "mean coordination number": {"bar": "missed, with an error in a change of 13% (15% among films), against a bar of 10% and 69% for predicting no change", "least_change_taken_as_resolved": "17%"}}}, "density_g_per_cm3": {"mean": 2.505, "standard_error": 0.06, "cells": 6}, "youngs_modulus_gpa": {"mean": 79.264, "standard_error": 5.906, "cells": 6}, "refractive_index": {"mean": 1.541, "standard_error": 0.015, "cells": 4}, "static_dielectric_constant": {"mean": 5.233, "standard_error": 0.208, "cells": 4}, "tauc_gap_ev": {"mean": 6.746, "standard_error": 0.097, "cells": 4}, "mean_coordination": {"mean": 3.912, "standard_error": 0.036, "cells": 6}, "mean_bond_length_angstrom": {"mean": 1.645, "standard_error": 0.003, "cells": 6}, "formation_energy_ev_per_atom": {"mean": -2.843, "standard_error": 0.011, "cells": 6}, "reuss_lower_bound_on_youngs_modulus_gpa": 66.947, "neighbours": {"Al": {"O": {"number": 4.449, "median_distance_angstrom": 1.798}}, "B": {"O": {"number": 3.088, "median_distance_angstrom": 1.377}}, "O": {"Al": {"number": 1.411, "median_distance_angstrom": 1.798}, "B": {"number": 0.664, "median_distance_angstrom": 1.377}, "P": {"number": 0.323, "median_distance_angstrom": 1.525}}, "P": {"O": {"number": 4.0, "median_distance_angstrom": 1.525}}}, "spectrum": {"note": "Near and below the gap it includes the defect states that so fast a quench leaves.", "photon_energy_ev": [5.7, 6.2, 6.7, 7.2, 7.7, 8.2, 8.7, 9.2, 9.7], "epsilon_2": [0.002, 0.007, 0.027, 0.085, 0.172, 0.305, 0.51, 0.841, 1.253]}, "notes_on_the_results": {"remarks": ["HSE06's highest filled and lowest empty levels at Γ, which may be a defect's, lie 5.75, 6.01, 5.84, 6.46 eV apart in the cells. It puts the six levels on each side of the gap 1.16 eV further apart, on average, than r²SCAN does.", "Tauc's line is fitted to the cells' mean r²SCAN spectrum of independent electrons, raised by that much, where α is 30,000 to 200,000 cm⁻¹. α first reaches 10,000 cm⁻¹ at 6.95 eV and 100,000 cm⁻¹ at 8.50 eV.", "The cells' own indices are 1.524, 1.544, 1.514, 1.581, and those cells' mean density is 2.460 g/cm³."]}, "run_times": ["melt and quench on the learned potential PET-MAD-S 1.6 (with VASP's single points, to correct its pressure), 6 runs (100 atoms): 5,706 to 6,144 s each on 4 vCPUs (AMD EPYC).", "r²SCAN+rVV10 relaxation in VASP, 6 runs (100 atoms): 172 to 893 s each on 16 vCPUs (AMD EPYC, Intel Xeon).", "r²SCAN response to a field in VASP, 4 runs (100 atoms): 462 to 1,207 s each on 16 vCPUs (AMD EPYC, Intel Xeon).", "r²SCAN+rVV10 force constants in VASP, 4 runs (100 atoms): 312 to 633 s each on 16 vCPUs (AMD EPYC, Intel Xeon).", "r²SCAN+rVV10 elastic constants in VASP, 6 runs (100 atoms): 556 to 1,480 s each on 16 vCPUs (AMD EPYC, Intel Xeon).", "HSE06 levels in VASP, 4 runs (100 atoms): 106 to 156 s each on 16 vCPUs (AMD EPYC, Intel Xeon).", "r²SCAN optical spectrum in VASP, 4 runs (100 atoms): 340 to 713 s each on 16 vCPUs (AMD EPYC).", "r²SCAN response to a field in VASP (again, by damped steps, as the Born charges had missed their sum rule) (100 atoms): 1,550 s on 16 vCPUs (AMD EPYC)."]}